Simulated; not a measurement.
{"formula": "La2Ti2O7", "space_group": "C2/m", "property": "orbital make-up of the electronic states", "method": {"name": "r²SCAN, with Löwdin's projections of the states", "program": "our DFT code", "known_error": "In our tests on 61 crystals, our DFT code and VASP agreed within 0.05 eV on a centre and 1 point on a share nine times in ten, but another choice of orbitals often changes a share by 10 to 60% of itself, and typically moves a centre by 0.1 eV, or by 0.3 for an early metal's d and 0.7 for a metal's p."}, "notes": ["Our DFT code projects the states on free atoms' orbitals, made orthogonal by Löwdin's method, and our own script averages over energy, so counts and shares are approximate.", "A shell's centre is the mean energy of the middle 80% of its filled states, over all its element's atoms, and its marks are the means around their 10% and 90% points. Its count includes its share of the bonds, so a formally empty shell has one too.", "What a shell has below the lowest energy that is counted, as in the 2s bands of N, O and F, is left out, so its count can be short.", "Energies are from the valence-band top, and states are counted down to −12 eV. A shell may have gaps between its marks, so its centre is a mean and needn't be a level. Weight in a distant band can pull a mark far out, and the centre too.", "The shares of the highest filled and the lowest empty state are means over any states that are degenerate with them. Those within 0.3 eV can differ, since a flatter band nearby can outweigh that state.", "The rest of the states lies in shells that aren't named, such as most elements' outer s, or in no orbital, as between the atoms. Most metals' empty p shells aren't projected on, so their neighbours' counts and shares take in part of that weight.", "The d shell of La is wide enough to take in part of the neighbours' states, so its weight in the filled states can be too high.", "The f shell of La is empty in the free atom, so its count is mixed in from other states, and its weight in the filled states depends much on the projection.", "r²SCAN puts the empty f levels of La too low, so their share of the lowest empty states can be too high.", "The remaining notes are on the crystal's structure and ground state.", "In a wide-gap oxide of Ti, V, Nb, Ta, Mo or W, the gap in r²SCAN is typically 0 to 15% below the measured edge of absorption, by our tests."], "caution": "The crystal's structure or ground state is in some doubt; see the notes after the results.", "structure": {"cell": {"a": 7.484, "b": 9.592, "c": 5.157, "beta": 101.18}, "sites": [["La", "4g", 0, 0.3005, 0], ["Ti", "4i", 0.2292, 0, 0.418], ["O", "2c", 0, 0, 0.5], ["O", "4i", 0.3955, 0, 0.725], ["O", "8j", 0.2437, 0.1552, 0.2221]], "relaxed_in": "r²SCAN", "starting_structure": "a calculated one from the Alexandria database"}, "values": {"filled_shells": {"La 5d": {"electrons_per_atom": 1.1, "centre_eV": -2.05, "lower_mark_eV": -2.7, "upper_mark_eV": -0.7}, "La 4f": {"electrons_per_atom": 0.2, "centre_eV": -1.15, "lower_mark_eV": -2.3, "upper_mark_eV": -0.3}, "Ti 3d": {"electrons_per_atom": 2.0, "centre_eV": -2.22, "lower_mark_eV": -2.9, "upper_mark_eV": -1.3}, "O 2p": {"electrons_per_atom": 4.8, "centre_eV": -1.51, "lower_mark_eV": -2.7, "upper_mark_eV": -0.3}}, "shares_within_0.3_eV_of_the_valence_band_top_percent": {"O 2p": 93, "La 4f": 1, "La 5d": 1, "Ti 3d": 1, "the rest": 3}, "shares_within_0.3_eV_of_the_conduction_band_bottom_percent": {"Ti 3d": 77, "O 2p": 10, "La 5d": 6, "La 4f": 5, "the rest": 3}, "shares_of_the_highest_filled_state_percent": {"O 2p": 92, "La 4f": 3, "the rest": 5}, "shares_of_the_lowest_empty_state_percent": {"Ti 3d": 76, "La 5d": 12, "O 2p": 5, "La 4f": 1, "the rest": 5}}, "ground_state": {"method": "r²SCAN", "program": "our DFT code", "energy_above_hull_meV_per_atom": 88, "magnetic_order": "none"}, "notes_on_the_results": {"notes": ["The remaining notes are on the crystal's structure and ground state.", "The crystal lies 88 meV per atom above another structure of this formula, a measured one (COD 1001022) in space group P2_1."]}, "run_times": {"this_property": ["Our DFT code, r²SCAN single point with density of states (11 atoms, 5×5×5 k-mesh, 1,100-point k-mesh for the density of states): 20 s on 16 vCPUs (AMD EPYC)."]}}